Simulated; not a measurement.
{"formula": "C4H14Cl2NO8Sm", "space_group": "P2_1", "property": "refractive index and optical absorption", "method": {"name": "r²SCAN+rVV10 by independent particles, moved to HSE06's gap, without excitons, local fields, phonons or spin–orbit coupling", "program": "our DFT code"}, "notes": ["Local fields would lower the index and the absorption most for light polarised perpendicular to its layers. In our tests on four layered semiconductors, that index less the one within the layers was 0.2 to 0.6 too high, so a large birefringence may be half the real one, and a small one many times too small or of the wrong sign. The 4f electrons of Sm are held in the core, so every transition from or to them is missing, and the real crystal can absorb light below these onsets.", "The onsets share the error of HSE06's gap. In our tests on 19 crystals other than halides to which it gave over 6 eV, HSE06 missed the measured gap, mostly an edge of absorption, by 0.65 eV on average, and was usually too narrow.", "Coordinates of k are in the reciprocal axes of the conventional cell.", "The remaining notes are on the crystal's structure and ground state.", "Sm is calculated as trivalent, with its 4f electrons held in the core, so their moment and levels are left out. Its PAW file is pslibrary's, regenerated with an added f projector that was set by agreement with VASP.", "Sm's empty 4f level may really lie below the conduction band, and narrow the gap.", "The gap in r²SCAN+rVV10 is usually too narrow, unless a real 4f level lies inside it."], "values": {"refractive_index_at_long_wavelengths": 1.6, "electronic_permittivity": 2.57, "refractive_index_at_589_nm": 1.62, "refractive_index_at_589_nm_by_polarisation": {"along b": 1.6, "at 12° from a": 1.61, "at 10° from c": 1.65}, "birefringence_at_long_wavelengths": 0.047, "birefringence_at_589_nm": 0.05, "abbe_number": 56, "onset_of_direct_absorption_at_1_per_μm_eV": 6.56, "onset_above_band_gap_eV": 0.07, "onset_of_direct_absorption_at_10_per_μm_eV": 7.03, "direct_absorption_at_589_nm_per_μm": 0, "efficiency_of_an_ideal_solar_cell_0.5_μm_thick_by_direct_absorption_percent": 0.0}, "structure": {"cell": {"a": 9.019, "b": 7.321, "c": 9.201, "beta": 91.35}, "sites": [["N", "2a", 0.156, 0.0162, 0.2838], ["H", "2a", 0.0613, 0.0211, 0.2182], ["H", "2a", 0.1228, 1.0145, 0.3903], ["H", "2a", 0.1569, 0.7349, 0.2577], ["H", "2a", 0.1667, 0.4221, 0.2597], ["H", "2a", 0.1839, 0.7203, 0.6525], ["H", "2a", 0.1706, 0.0345, 0.6852], ["H", "2a", 0.2212, 0.1289, 0.2672], ["H", "2a", 0.2194, 0.4095, 0.0978], ["H", "2a", 0.2066, 0.8813, 0.0184], ["H", "2a", 0.2443, 0.5835, 0.7702], ["H", "2a", 0.2391, 0.3486, 0.4854], ["H", "2a", 0.2331, 0.1751, 0.7984], ["H", "2a", 0.3402, 0.7175, 0.068], ["H", "2a", 0.3837, 0.2609, 0.5584], ["Sm", "2a", 0.4837, 0.8846, 0.717], ["C", "2a", 0.2376, 0.8458, 0.2499], ["C", "2a", 0.2967, 0.8516, 0.0969], ["C", "2a", 0.3575, 0.8114, 0.3666], ["C", "2a", 0.4191, 0.9905, 0.0764], ["O", "2a", 0.254, 0.4043, 0.2001], ["O", "2a", 0.2617, 0.073, 0.7361], ["O", "2a", 0.2747, 0.6768, 0.7004], ["O", "2a", 0.3426, 0.3178, 0.4703], ["O", "2a", 0.3534, 0.9016, 0.4813], ["O", "2a", 0.4483, 0.0998, 0.1791], ["O", "2a", 0.4517, 0.6895, 0.3388], ["O", "2a", 0.4849, 0.9897, 0.9577], ["Cl", "2a", 0.0088, 0.3976, 0.425], ["Cl", "2a", 0.1253, 0.3962, 0.8969]], "relaxed_in": "r²SCAN+rVV10", "starting_structure": "a measured one from the Crystallography Open Database"}, "ground_state": {"method": "r²SCAN+rVV10", "program": "our DFT code", "energy_above_hull_meV_per_atom": 59, "magnetic_order_without_4f_moments": "none"}, "notes_on_the_results": {"notes": ["Every transition is moved up by 1.03 eV, which makes the least direct gap 6.49 eV, as in HSE06. That is also its band gap.", "The transition across r²SCAN+rVV10's least direct gap, at a point near k = (0.45, 0, 0.1), is weak: its Kane energy 2|p|²/m is 0.17 eV, as a mean over polarisations. That is summed over the 2 transitions within about 0.03 eV of the lowest. The first transition at that point whose mean Kane energy is 1 eV or more lies 1.02 eV higher.", "Some polarisation reaches 1 per μm at 6.53 eV, and at 6.68 eV all of them do, a spread of 0.15 eV. The first polarisation lies along b and the last at 38° from a, 90° apart.", "Up to 13 eV, the mean ε₂, smoothed by 0.1 eV, has peaks of 1.8 at 7.8 eV and 3.0 at 9.9 eV.", "The remaining notes are on the crystal's structure and ground state.", "Its volume ends 5% smaller than in the measured structure from which it began. The calculation leaves out thermal and zero-point expansion."], "on_the_method": {"known_error": "We have no test with 4f electrons held in the core, and in our tests on 54 other crystals with direct gaps over 1.2 eV, it missed the refractive index measured below the gap by 3% on average."}}, "run_times": {"this_property": ["Our DFT code, HSE06 single point with band energies (60 atoms, 12 k-points, bands at 8 k-points): 10 min on 16 vCPUs (AMD EPYC).", "Our DFT code, r²SCAN+rVV10 single point with independent-particle optics, 2 runs (60 atoms, 36 k-points): 55 s (1 k-point for the optics, 108 empty bands) and 7.8 min (156 empty bands, k·p interpolation between the k-points) on 16 vCPUs (AMD EPYC).", "Together these used 5.0 vCPU-hours."]}}